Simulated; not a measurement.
{"formula": "Fe2RhIr", "space_group": "P4/mmm", "property": "plasma frequency and Fermi velocity", "method": {"name": "r²SCAN", "program": "The DFT code and BoltzTraP2 26.3.1", "known_error": "In our tests on 28 metals, its plasma frequencies missed the measured ones by 13% in the median and were mostly too high, most of all in the magnets Fe and FeSn, at 1.7 and 2.6 times the measured."}, "notes": ["BoltzTraP2 interpolated the bands from 798 irreducible k-points. The sums over the Fermi surface are at 300 K, without spin–orbit coupling. The plasma frequency is Drude's, unscreened. All electrons are taken to have one mean free path λ, which isn't calculated. Correlations that make electrons heavier are left out.", "These are the figures of the magnetic order that is given, and can change much with that order.", "The remaining notes are on the crystal's structure and ground state.", "r²SCAN puts the magnetic metals Cr, Fe and Co too low in energy beside many of their compounds, so one that has been made can seem unstable, most of all where that element is among its competing phases.", "r²SCAN can give a metal moments that are too large, or that the real one lacks, and can choose the wrong order."], "caution": "The crystal's structure or ground state is in some doubt; see the notes after the results.", "structure": {"cell": {"a": 4.22, "c": 2.985}, "sites": [["Fe", "2e", 0, 0.5, 0.5], ["Rh", "1a", 0, 0, 0], ["Ir", "1c", 0.5, 0.5, 0]], "relaxed_in": "r²SCAN", "starting_structure": "a calculated one from the Alexandria database"}, "values": {"plasma_frequency_eV": 1.96, "rms_fermi_velocity_1e5_m_per_s": 2.88, "resistivity_times_mean_free_path_1e-16_ohm_m2": 43.1, "lowest_plasma_frequency_eV": 1.92, "highest_plasma_frequency_eV": 2.04, "resistivity_times_mean_free_path_along_best_axis_1e-16_ohm_m2": 38.7, "resistivity_times_mean_free_path_along_worst_axis_1e-16_ohm_m2": 45.7}, "ground_state": {"method": "r²SCAN", "program": "dft", "energy_above_hull_meV_per_atom": 6, "magnetic_order": "antiferromagnetic"}, "notes_on_the_results": {"notes": ["The plasma frequency is 1.92 eV in the ab plane and 2.04 along c, with a root mean square of 1.96. On their own k-mesh, these sums have 0.24 states per eV and atom at the Fermi level.", "The resistivity times λ is 45.7 × 10⁻¹⁶ Ω m² in the ab plane and 38.7 along c, with a harmonic mean of 43.1.", "The remaining notes are on the crystal's structure and ground state.", "The crystal's relaxation moved far from the starting structure.", "The crystal's relaxation began in space group Cmmm with 4 atoms in the primitive cell, and ended within 0.03 Å of the higher symmetry of space group P4/mmm."]}, "run_times": {"this_property": ["r²SCAN single point with band energies, 6 runs (8 atoms, 810 k-points, spin-polarised): from 13 s (bands at 123 k-points) to 38 s (bands at 399 k-points) on 16 vCPUs, summing to 2.1 min.", "BoltzTraP2, band interpolation and Boltzmann transport, 3 runs (8 atoms, 18 bands): from 6 s (123 irreducible k-points) to 11 s (798 irreducible k-points) on 4 vCPUs (AMD EPYC), summing to 25 s.", "Together these used 36 vCPU-minutes."]}}